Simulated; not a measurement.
{"formula": "CrTi5N6", "space_group": "C2/m", "property": "Bader charges", "method": {"name": "r²SCAN, with Bader's analysis of the density", "program": "our DFT code", "known_error": "In our tests on over 100 crystals, our DFT code's and VASP's mean charges of an element differed by 0.01 e in the median, and by about 0.3 e at most, in perchlorates, where our DFT code's match a calculation with all the electrons."}, "notes": ["A Bader charge is not an oxidation state: in a salt it's usually smaller, and in an alloy it also counts how the atoms share the space.", "Our own script averages the atoms' charges, and gives any maximum of the density on a bond between two like atoms of a non-metal or metalloid to those atoms.", "Electrons between the atoms, as in an electride, count as an atom's unless the density has a maximum there.", "The remaining notes are on the crystal's structure and ground state.", "r²SCAN can give a metal moments that are too large, or that the real one lacks, and can choose the wrong order."], "values": {"mean_charges_e": {"Cr": 1.55, "Ti": 1.84, "N": -1.8}, "mean_basin_volumes_Å3": {"Cr": 7.8, "Ti": 7.7, "N": 11.1}}, "structure": {"cell": {"a": 5.167, "b": 8.958, "c": 5.165, "beta": 109.56}, "sites": [["Cr", "2a", 0, 0, 0], ["Ti", "2d", 0, 0.5, 0.5], ["Ti", "4g", 0, 0.3336, 0], ["Ti", "4h", 0, 0.1625, 0.5], ["N", "4i", 0.2457, 0, 0.7545], ["N", "8j", 0.247, 0.1643, 0.2491]], "relaxed_in": "r²SCAN", "starting_structure": "a calculated one from the Alexandria database"}, "ground_state": {"method": "r²SCAN", "program": "our DFT code", "energy_above_hull_meV_per_atom": 26, "magnetic_order": "antiferromagnetic"}, "run_times": {"this_property": ["Our DFT code, r²SCAN single point with Bader charges (24 atoms, 448 k-points, spin-polarised): 65 s on 16 vCPUs (AMD EPYC)."]}}